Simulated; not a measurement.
{"series": "AlN with n Zn on cation sites and n Ge on cation sites, in a cell of 48 formula units, stress-free", "what_changes": "the number n", "about": "These values are gathered from the members' own records, and the series may have further members that aren't given here. A pair of members is compared in the methods that have both. The methods disagree on it if two put it in opposite orders, each by more than any stated margin, and it's otherwise too close to tell if one is within that margin. Signs are counted likewise. A percentage is null where the mean size is within the margin. Agreement between methods doesn't show that they're right.", "quantities": [{"quantity": "the rock salt phase's energy over the wurtzite phase's, in meV per formula unit", "methods_and_checks": ["DFT, from structures that the learned potential PET-MAD proposed. Each semilocal functional has its own relaxations, and any other method is a single point on those of r²SCAN+rVV10. Rock salt's cations are always quasi-random. The nearest checks against measurements follow, for r²SCAN+rVV10. The dopant's share past which rock salt is lower than wurtzite, against where it first appears in films: 33% off on 4 values (mark 25%). This missed our marks. It's 49% against 35 to 40% in AlScN, 37% against 58% in ZnMgO, and 19% against 30% in AlCrN."], "members": [{"member": "n = 0 (Al48N48)", "r²SCAN+rVV10": 300.9, "r²SCAN": 342.2, "PBEsol": 208.7, "LDA": 194.0, "HSE06": 290.4, "RPA@r²SCAN": 313.4}, {"member": "n = 2 (Al44Zn2Ge2N48)", "r²SCAN+rVV10": 367.0, "r²SCAN": 409.4, "PBEsol": 276.5, "LDA": 265.2, "HSE06": 361.2}, {"member": "n = 4 (Al40Zn4Ge4N48)", "r²SCAN+rVV10": 395.3, "r²SCAN": 438.9, "PBEsol": 308.8, "LDA": 299.7, "HSE06": 394.6}, {"member": "n = 6 (Al36Zn6Ge6N48)", "r²SCAN+rVV10": 438.0, "r²SCAN": 482.8, "PBEsol": 353.7, "LDA": 346.9, "HSE06": 443.0}, {"member": "n = 8 (Al32Zn8Ge8N48)", "r²SCAN+rVV10": 490.0, "r²SCAN": 535.9, "PBEsol": 408.0, "LDA": 403.9, "HSE06": 501.2}, {"member": "n = 12 (Al24Zn12Ge12N48)", "r²SCAN+rVV10": 555.4, "r²SCAN": 603.0, "PBEsol": 482.2, "LDA": 483.3, "HSE06": 576.9}], "agreement": {"margin": 2.0, "all methods": {"on_each_member's_sign": {"agree": 6, "disagree": 0}, "on_each_pair's_order": {"agree": 15, "disagree": 0}}, "r²SCAN against r²SCAN+rVV10": {"on_each_member's_sign": {"agree": 6, "disagree": 0}, "on_each_pair's_order": {"agree": 15, "disagree": 0}, "mean_difference": 44.3, "mean_absolute_difference_as_percent_of_the_mean_size": 10.4, "mean_absolute_difference_in_changes_between_members_as_percent_of_their_mean_size": 2.6}, "PBEsol against r²SCAN+rVV10": {"on_each_member's_sign": {"agree": 6, "disagree": 0}, "on_each_pair's_order": {"agree": 15, "disagree": 0}, "mean_difference": -84.8, "mean_absolute_difference_as_percent_of_the_mean_size": 20.0, "mean_absolute_difference_in_changes_between_members_as_percent_of_their_mean_size": 7.3}, "LDA against r²SCAN+rVV10": {"on_each_member's_sign": {"agree": 6, "disagree": 0}, "on_each_pair's_order": {"agree": 15, "disagree": 0}, "mean_difference": -92.3, "mean_absolute_difference_as_percent_of_the_mean_size": 21.7, "mean_absolute_difference_in_changes_between_members_as_percent_of_their_mean_size": 13.4}, "HSE06 against r²SCAN+rVV10": {"on_each_member's_sign": {"agree": 6, "disagree": 0}, "on_each_pair's_order": {"agree": 15, "disagree": 0}, "mean_difference": 3.45, "mean_absolute_difference_as_percent_of_the_mean_size": 2.1, "mean_absolute_difference_in_changes_between_members_as_percent_of_their_mean_size": 12.9}}}, {"quantity": "the wurtzite phase's gap, in eV", "methods_and_checks": ["DFT, from structures that the learned potential PET-MAD proposed. Each semilocal functional has its own relaxations, and any other method is a single point on those of r²SCAN+rVV10. The gap counts a defect's level. The nearest checks against measurements follow. The HSE06 gap, against AlScN, AlBN, AlYN and ZnMgO films: 12% off on 13 values (mark 10%); the changes are 39% off; 7 of 8 go the right way. This missed our marks."], "members": [{"member": "n = 0 (Al48N48)", "r²SCAN+rVV10": 4.89, "r²SCAN": 4.9, "PBEsol": 4.11, "LDA": 4.42, "HSE06": 5.63, "G₀W₀@r²SCAN": 6.42}, {"member": "n = 2 (Al44Zn2Ge2N48)", "r²SCAN+rVV10": 4.11, "r²SCAN": 4.11, "PBEsol": 3.44, "LDA": 3.7, "HSE06": 4.95}, {"member": "n = 4 (Al40Zn4Ge4N48)", "r²SCAN+rVV10": 3.26, "r²SCAN": 3.26, "PBEsol": 2.68, "LDA": 2.89, "HSE06": 4.18}, {"member": "n = 6 (Al36Zn6Ge6N48)", "r²SCAN+rVV10": 2.49, "r²SCAN": 2.49, "PBEsol": 1.98, "LDA": 2.16, "HSE06": 3.42}, {"member": "n = 8 (Al32Zn8Ge8N48)", "r²SCAN+rVV10": 2.27, "r²SCAN": 2.28, "PBEsol": 1.77, "LDA": 1.97, "HSE06": 3.21}, {"member": "n = 12 (Al24Zn12Ge12N48)", "r²SCAN+rVV10": 1.74, "r²SCAN": 1.75, "PBEsol": 1.3, "LDA": 1.48, "HSE06": 2.68}], "agreement": {"margin": 0.03, "all methods": {"on_each_member's_sign": {"agree": 6, "disagree": 0}, "on_each_pair's_order": {"agree": 15, "disagree": 0}}, "r²SCAN against r²SCAN+rVV10": {"on_each_member's_sign": {"agree": 6, "disagree": 0}, "on_each_pair's_order": {"agree": 15, "disagree": 0}, "mean_difference": 0.005, "mean_absolute_difference_as_percent_of_the_mean_size": 0.2, "mean_absolute_difference_in_changes_between_members_as_percent_of_their_mean_size": 0.4}, "PBEsol against r²SCAN+rVV10": {"on_each_member's_sign": {"agree": 6, "disagree": 0}, "on_each_pair's_order": {"agree": 15, "disagree": 0}, "mean_difference": -0.58, "mean_absolute_difference_as_percent_of_the_mean_size": 18.6, "mean_absolute_difference_in_changes_between_members_as_percent_of_their_mean_size": 10.3}, "LDA against r²SCAN+rVV10": {"on_each_member's_sign": {"agree": 6, "disagree": 0}, "on_each_pair's_order": {"agree": 15, "disagree": 0}, "mean_difference": -0.357, "mean_absolute_difference_as_percent_of_the_mean_size": 11.4, "mean_absolute_difference_in_changes_between_members_as_percent_of_their_mean_size": 6.4}, "HSE06 against r²SCAN+rVV10": {"on_each_member's_sign": {"agree": 6, "disagree": 0}, "on_each_pair's_order": {"agree": 15, "disagree": 0}, "mean_difference": 0.885, "mean_absolute_difference_as_percent_of_the_mean_size": 28.3, "mean_absolute_difference_in_changes_between_members_as_percent_of_their_mean_size": 5.9}}}, {"quantity": "the barrier to uniform reversal by the layered hexagonal structure, in meV per formula unit", "methods_and_checks": ["DFT, from structures that the learned potential PET-MAD proposed. Each semilocal functional has its own relaxations, and any other method is a single point on those of r²SCAN+rVV10. A barrier is its top over the starting state, so it leaves out the larger climb from any lower structure on the way. Barriers have no measured values. The nearest checks against measurements follow, for r²SCAN+rVV10. The steepest slope of a uniform reversal's energy against its polarisation, in stress-free cells, against alloy films' coercive fields: 4.0 times as large on 9 values (mark 50%). This missed our marks. In clamped AlScN it's 6 times. Films switch by nuclei and moving walls. That slope's relative changes, against those of coercive fields: the changes are 39% off; 12 of 14 go the right way. This met our marks."], "members": [{"member": "n = 0 (Al48N48)", "r²SCAN+rVV10": 226.2, "r²SCAN": 234.8, "PBEsol": 194.5, "LDA": 194.1, "HSE06": 223.6, "RPA@r²SCAN": 243.0}, {"member": "n = 2 (Al44Zn2Ge2N48)", "r²SCAN+rVV10": 255.2, "r²SCAN": 264.4, "PBEsol": 222.0, "LDA": 222.3, "HSE06": 252.9}, {"member": "n = 4 (Al40Zn4Ge4N48)", "r²SCAN+rVV10": 269.4, "r²SCAN": 279.3, "PBEsol": 235.5, "LDA": 236.4, "HSE06": 267.3}, {"member": "n = 6 (Al36Zn6Ge6N48)", "r²SCAN+rVV10": 297.9, "r²SCAN": 307.9, "PBEsol": 263.6, "LDA": 266.4, "HSE06": 296.3}, {"member": "n = 8 (Al32Zn8Ge8N48)", "r²SCAN+rVV10": 334.7, "r²SCAN": 344.7, "PBEsol": 299.0, "LDA": 303.6, "HSE06": 333.6}, {"member": "n = 12 (Al24Zn12Ge12N48)", "r²SCAN+rVV10": 377.1, "r²SCAN": 386.3, "PBEsol": 342.2, "LDA": 350.3, "HSE06": 376.9}], "agreement": {"margin": 2.0, "all methods": {"on_each_member's_sign": {"agree": 6, "disagree": 0}, "on_each_pair's_order": {"agree": 15, "disagree": 0}}, "r²SCAN against r²SCAN+rVV10": {"on_each_member's_sign": {"agree": 6, "disagree": 0}, "on_each_pair's_order": {"agree": 15, "disagree": 0}, "mean_difference": 9.48, "mean_absolute_difference_as_percent_of_the_mean_size": 3.2, "mean_absolute_difference_in_changes_between_members_as_percent_of_their_mean_size": 1.0}, "PBEsol against r²SCAN+rVV10": {"on_each_member's_sign": {"agree": 6, "disagree": 0}, "on_each_pair's_order": {"agree": 15, "disagree": 0}, "mean_difference": -33.9, "mean_absolute_difference_as_percent_of_the_mean_size": 11.6, "mean_absolute_difference_in_changes_between_members_as_percent_of_their_mean_size": 2.5}, "LDA against r²SCAN+rVV10": {"on_each_member's_sign": {"agree": 6, "disagree": 0}, "on_each_pair's_order": {"agree": 15, "disagree": 0}, "mean_difference": -31.2, "mean_absolute_difference_as_percent_of_the_mean_size": 10.6, "mean_absolute_difference_in_changes_between_members_as_percent_of_their_mean_size": 3.6}, "HSE06 against r²SCAN+rVV10": {"on_each_member's_sign": {"agree": 6, "disagree": 0}, "on_each_pair's_order": {"agree": 15, "disagree": 0}, "mean_difference": -1.65, "mean_absolute_difference_as_percent_of_the_mean_size": 0.6, "mean_absolute_difference_in_changes_between_members_as_percent_of_their_mean_size": 1.6}}}, {"quantity": "the barrier on the lowest free path found, in meV per formula unit", "methods_and_checks": ["DFT, from structures that the learned potential PET-MAD proposed. Each semilocal functional has its own relaxations, and any other method is a single point on those of r²SCAN+rVV10. A barrier is its top over the starting state, so it leaves out the larger climb from any lower structure on the way. On a free path the rows of atoms needn't reverse in step, so its barrier depends on the cell's size. The main method is r²SCAN+rVV10. The other methods have only the saddle that is highest in the main one. Barriers have no measured values. The nearest checks against measurements follow, for r²SCAN+rVV10. The steepest slope of a uniform reversal's energy against its polarisation, in stress-free cells, against alloy films' coercive fields: 4.0 times as large on 9 values (mark 50%). This missed our marks. In clamped AlScN it's 6 times. Films switch by nuclei and moving walls. That slope's relative changes, against those of coercive fields: the changes are 39% off; 12 of 14 go the right way. This met our marks."], "members": [{"member": "n = 0 (Al48N48)", "r²SCAN+rVV10": 95.0, "r²SCAN": 91.4, "PBEsol": 92.5, "LDA": 96.0, "HSE06": 92.0}, {"member": "n = 2 (Al44Zn2Ge2N48)", "r²SCAN+rVV10": 94.1, "r²SCAN": 90.3, "PBEsol": 91.2, "LDA": 94.9, "HSE06": 90.1}, {"member": "n = 4 (Al40Zn4Ge4N48)", "r²SCAN+rVV10": 94.0, "r²SCAN": 90.5, "PBEsol": 90.2, "LDA": 94.0, "HSE06": 89.7}, {"member": "n = 6 (Al36Zn6Ge6N48)", "r²SCAN+rVV10": 89.4, "r²SCAN": 85.3, "PBEsol": 86.4, "LDA": 90.5, "HSE06": 84.0}, {"member": "n = 8 (Al32Zn8Ge8N48)", "r²SCAN+rVV10": 86.9, "r²SCAN": 82.6, "PBEsol": 84.3, "LDA": 89.0, "HSE06": 81.6}, {"member": "n = 12 (Al24Zn12Ge12N48)", "r²SCAN+rVV10": 104.3, "r²SCAN": 100.8, "PBEsol": 99.2, "LDA": 103.7, "HSE06": 99.7}], "agreement": {"margin": 2.0, "all methods": {"on_each_member's_sign": {"agree": 6, "disagree": 0}, "on_each_pair's_order": {"agree": 11, "disagree": 0, "too_close_to_tell": 4}}, "r²SCAN against r²SCAN+rVV10": {"on_each_member's_sign": {"agree": 6, "disagree": 0}, "on_each_pair's_order": {"agree": 12, "disagree": 0, "too_close_to_tell": 3}, "mean_difference": -3.8, "mean_absolute_difference_as_percent_of_the_mean_size": 4.0, "mean_absolute_difference_in_changes_between_members_as_percent_of_their_mean_size": 5.8}, "PBEsol against r²SCAN+rVV10": {"on_each_member's_sign": {"agree": 6, "disagree": 0}, "on_each_pair's_order": {"agree": 12, "disagree": 0, "too_close_to_tell": 3}, "mean_difference": -3.32, "mean_absolute_difference_as_percent_of_the_mean_size": 3.5, "mean_absolute_difference_in_changes_between_members_as_percent_of_their_mean_size": 16.1}, "LDA against r²SCAN+rVV10": {"on_each_member's_sign": {"agree": 6, "disagree": 0}, "on_each_pair's_order": {"agree": 11, "disagree": 0, "too_close_to_tell": 4}, "mean_difference": 0.733, "mean_absolute_difference_as_percent_of_the_mean_size": 1.0, "mean_absolute_difference_in_changes_between_members_as_percent_of_their_mean_size": 16.4}, "HSE06 against r²SCAN+rVV10": {"on_each_member's_sign": {"agree": 6, "disagree": 0}, "on_each_pair's_order": {"agree": 12, "disagree": 0, "too_close_to_tell": 3}, "mean_difference": -4.43, "mean_absolute_difference_as_percent_of_the_mean_size": 4.7, "mean_absolute_difference_in_changes_between_members_as_percent_of_their_mean_size": 15.6}}}, {"quantity": "the polarisation that reverses by the layered hexagonal structure, in μC/cm²", "methods_and_checks": ["DFT, from structures that the learned potential PET-MAD proposed. Each semilocal functional has its own relaxations, and any other method is a single point on those of r²SCAN+rVV10. The nearest checks against measurements follow, for r²SCAN+rVV10. The polarisation, against the remanent one of AlScN, AlBN, AlYN, AlGdN, GaScN and ZnMgO films: 7% off on 15 values (mark 10%); the changes are 37% off; 6 of 6 go the right way. This met our marks."], "members": [{"member": "n = 0 (Al48N48)", "r²SCAN+rVV10": 135.0, "r²SCAN": 134.7, "PBEsol": 133.8, "LDA": 136.0}, {"member": "n = 2 (Al44Zn2Ge2N48)", "r²SCAN+rVV10": 135.4, "r²SCAN": 135.1, "PBEsol": 134.3, "LDA": 136.6}, {"member": "n = 4 (Al40Zn4Ge4N48)", "r²SCAN+rVV10": 135.5, "r²SCAN": 135.1, "PBEsol": 134.5, "LDA": 136.8}, {"member": "n = 6 (Al36Zn6Ge6N48)", "r²SCAN+rVV10": 135.7, "r²SCAN": 135.3, "PBEsol": 134.9, "LDA": 137.3}, {"member": "n = 8 (Al32Zn8Ge8N48)", "r²SCAN+rVV10": 136.1, "r²SCAN": 135.6, "PBEsol": 135.3, "LDA": 137.8}, {"member": "n = 12 (Al24Zn12Ge12N48)", "r²SCAN+rVV10": 136.1, "r²SCAN": 135.6, "PBEsol": 135.6, "LDA": 138.2}], "agreement": {"margin": 0.3, "all methods": {"on_each_member's_sign": {"agree": 6, "disagree": 0}, "on_each_pair's_order": {"agree": 9, "disagree": 0, "too_close_to_tell": 6}}, "r²SCAN against r²SCAN+rVV10": {"on_each_member's_sign": {"agree": 6, "disagree": 0}, "on_each_pair's_order": {"agree": 9, "disagree": 0, "too_close_to_tell": 6}, "mean_difference": -0.4, "mean_absolute_difference_as_percent_of_the_mean_size": 0.3, "mean_absolute_difference_in_changes_between_members_as_percent_of_their_mean_size": 20.5}, "PBEsol against r²SCAN+rVV10": {"on_each_member's_sign": {"agree": 6, "disagree": 0}, "on_each_pair's_order": {"agree": 11, "disagree": 0, "too_close_to_tell": 4}, "mean_difference": -0.9, "mean_absolute_difference_as_percent_of_the_mean_size": 0.7, "mean_absolute_difference_in_changes_between_members_as_percent_of_their_mean_size": 59.0}, "LDA against r²SCAN+rVV10": {"on_each_member's_sign": {"agree": 6, "disagree": 0}, "on_each_pair's_order": {"agree": 11, "disagree": 0, "too_close_to_tell": 4}, "mean_difference": 1.48, "mean_absolute_difference_as_percent_of_the_mean_size": 1.1, "mean_absolute_difference_in_changes_between_members_as_percent_of_their_mean_size": 93.6}}}]}